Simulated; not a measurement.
{"formula": "BaLaMnO4", "space_group": "Pnma", "property": "magnetic ground state among collinear orders", "method": {"name": "r²SCAN+U (U = 1.7 eV on Mn)", "program": "dft", "known_error": "On oxides and halides with a U in our tests, it told rightly whether a magnet has a net moment or is an antiferromagnet in 158 of 184, missed measured ordered moments by 0.3 μB on average, and gave an order to 10 of 11 that really have none. Its competing phases and elements may have used any of our builds. Put on one zero, their energies agreed within 0.13 meV per atom in nine of ten, but about one magnetic run in fifty ended in another state."}, "notes": ["The moments are spins alone, and a site's is that within a sphere whose radius is about 0.4 of its atom's shortest bond.", "A label such as O2 counts that element's sites, in the structure's order.", "In our tests on oxides, the gap in r²SCAN with a U missed measured ones by 0.5 eV on average, and was about as often too wide as too narrow."], "caution": "Some of these results are doubtful; see the notes after them.", "values": {"magnetic_order": "antiferromagnetic", "kind_of_order_is_decided_in_this_method": true, "net_moment_μB_per_formula_unit": 0.0, "site_moments_μB": {"Mn": [3.15, -3.15], "O2": [0.11, -0.11]}, "list_of_orders": [{"order": "the ground state's order (spins opposed in all of the Mn–Mn pairs at 4.06 Å, all at 4.97 Å and none at 5.76 Å)", "energy_meV_per_magnetic_atom": -11.5}, {"order": "spins opposed in half of the Mn–Mn pairs at 4.06 Å, all at 4.97 Å and all at 5.76 Å", "energy_meV_per_magnetic_atom": -9.8}, {"order": "spins opposed in all of the Mn–Mn pairs at 4.06 Å, none at 4.97 Å and none at 5.76 Å", "energy_meV_per_magnetic_atom": -9.2}, {"order": "spins opposed in all of the Mn–Mn pairs at 4.06 Å, half at 4.97 Å and none at 5.76 Å", "energy_meV_per_magnetic_atom": -8.8}, {"order": "parallel spins", "energy_meV_per_magnetic_atom": 0}]}, "structure": {"cell": {"a": 6.965, "b": 5.745, "c": 10.289}, "sites": [["Ba", "4c", 0.1559, 0.25, 0.4249], ["La", "4c", 0.0087, 0.25, 0.7911], ["Mn", "4c", 0.1683, 0.25, 0.0778], ["O", "4a", 0, 0, 0], ["O", "4c", 0.3453, 0.25, 0.9183], ["O", "8d", 0.2214, 0.5198, 0.6827]], "relaxed_in": "r²SCAN+U (U = 1.7 eV on Mn)", "starting_structure": "a guess, made by putting other elements into another crystal's structure, and relaxing or resizing it with learned potentials"}, "ground_state": {"method": "r²SCAN+U", "program": "dft", "energy_above_hull_meV_per_atom": 0}, "notes_on_the_results": {"notes": ["By their coarse meshes of k-points, the list's energies can be several meV off.", "Spins are opposed in all of the Mn–Mn pairs at 4.04 Å and in all at 4.97 Å. The spins form alternating (011) layers, 1.7 to 3.3 Å apart. The pairs that O bridges at over 140° are Mn–O–Mn at 4.04 Å (180°), all opposed.", "This is the lowest state found from ten collinear starts. The list's distances and energies, per Mn, are from rougher runs with fewer k-points, on the structure relaxed from parallel spins. With the two compared states relaxed and with the full k-points, this state lies 12.9 meV per Mn below parallel spins. In rougher runs, whose k-points may differ, another magnetic order lies only 1.7 meV per Mn above the one that is given, and has a gap in r²SCAN+U that is about 0.4 eV narrower. The list leaves out further states, from −7.1 up.", "The electrons with a U may settle in several states, and this is the lowest that a search found in this cell."]}}